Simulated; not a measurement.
{"formula": "UNpFeIr", "space_group": "F-43m", "property": "Mössbauer parameters", "of": {"nucleus": "237Np"}, "method": {"name": "r²SCAN", "program": "dft", "known_error": "In our tests its isomer shifts missed 6 measured ones by 6 mm/s on average, of a range of 92."}, "notes": ["The parameters are for atoms at rest. They are calculated with harder PAW data than usual. Velocities are for the γ ray of 59.54 keV.", "The isomer shift is against NpAl₂, from the density at the nucleus by a straight line that is fitted to the measured shifts of 6 sites. So few sites, of which only one is in a metal, make the known error itself unsure. The one of Np(VI) was missed by 16 mm/s when it was left out of the fit.", "The remaining notes are on the crystal's structure and ground state.", "r²SCAN puts the magnetic metals Cr, Fe and Co too low in energy beside many of their compounds, so one that has been made can seem unstable, most of all where that element is among its competing phases.", "A partly filled 5f shell has several states in r²SCAN, and a calculation can end in one that is up to 0.1 eV per atom above the lowest, with another gap and another ranking of the magnetic orders. In our tests, r²SCAN's volumes for metals with moments on uranium, plutonium or americium ran from 6% too small to 15% too large.", "The ground state's moments on uranium and neptunium are the spins alone, without the orbital moments that spin–orbit coupling brings. The real moments on uranium and neptunium, and their order, may be quite different, and in many such metals they vanish.", "DFT can miss strong correlation in the 5f bands of uranium and neptunium, so the real states at the Fermi level may be quite different.", "r²SCAN can give a metal moments that are too large, or that the real one lacks, and can choose the wrong order."], "structure": {"cell": {"a": 6.468}, "sites": [["U", "4a", 0, 0, 0], ["Np", "4c", 0.25, 0.25, 0.25], ["Fe", "4b", 0.5, 0.5, 0.5], ["Ir", "4d", 0.75, 0.75, 0.75]], "relaxed_in": "r²SCAN", "starting_structure": "a calculated one from the Alexandria database"}, "values": {"sites": {"Np": {"isomer_shift_mm_per_s": -20, "quadrupole_coupling_mm_per_s": 0}}}, "ground_state": {"method": "r²SCAN", "program": "dft", "energy_above_hull_meV_per_atom": 10, "magnetic_order": "ferrimagnetic"}, "notes_on_the_results": {"notes": ["No hyperfine field is given, since at Np it usually comes mostly from the 5f electrons' orbital moment, which needs spin–orbit coupling.", "The remaining notes are on the crystal's structure and ground state.", "Spin–orbit coupling takes the ground state's density of states at the Fermi level from 0.49 to 0.60 per eV per atom."]}, "run_times": {"this_property": ["r²SCAN single point with electric field gradients (4 atoms, 25×25×25 k-mesh, spin-polarised, 800 eV cutoff): 4.8 min on 16 vCPUs (Intel Xeon).", "r²SCAN single point with electric field gradients (4 atoms, 18×18×18 k-mesh, spin-polarised, 800 eV cutoff): 4.9 min on 4 vCPUs (Intel Xeon).", "Together these used 97 vCPU-minutes."]}}